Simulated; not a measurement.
{"formula": "Ca2GaSnN", "space_group": "P2_1/m", "property": "band gap", "method": {"name": "HSE06, without phonons or spin–orbit coupling, but for the values that name the coupling", "program": "dft", "known_error": "In our tests HSE06 closed several narrow gaps, of up to 0.3 eV, and an optical one of 0.75 eV. A zero can also be false where the real crystal has a lower symmetry."}, "notes": ["The calculation keeps the crystal's symmetry, so it could miss a gap that needs orbitals or charges to order, or atoms to pair."], "caution": "The crystal's structure or ground state is in some doubt; see the notes after the results.", "values": {"band_gap_eV": 0.0, "band_gap_with_spin_orbit_eV": 0.0}, "structure": {"cell": {"a": 6.84, "b": 4.087, "c": 8.452, "beta": 108.78}, "sites": [["Ca", "2e", 0.1871, 0.25, 0.4675], ["Ca", "2e", 0.1909, 0.25, 0.8633], ["Ga", "2e", 0.546, 0.25, 0.2643], ["Sn", "2e", 0.6939, 0.25, 0.8037], ["N", "2e", 0.8351, 0.25, 0.3353]], "relaxed_in": "r²SCAN", "starting_structure": "a calculated one, made by putting other elements into a structure from the Materials Project or the Crystallography Open Database and relaxing it with the learned potential PET-OMat"}, "ground_state": {"method": "r²SCAN", "program": "dft", "energy_above_hull_meV_per_atom": 33, "band_gap_eV": 0.0, "band_gap_with_spin_orbit_eV": 0.0, "magnetic_order": "none"}, "notes_on_the_results": {"notes": ["The valence and conduction bands overlap, by at least 0.09 eV.", "When HSE06 is made self-consistent with spin–orbit coupling, any gap is still under 0.05 eV.", "The remaining notes are on the crystal's structure and ground state.", "The ground state's bands, in r²SCAN, touch or overlap only slightly, and that functional can close a real gap."]}, "run_times": {"this_property": ["HSE06 single point with band energies (10 atoms, 72 k-points, bands at 5 k-points): 18 s on 16 vCPUs (AMD EPYC).", "HSE06+SOC single point with band energies (10 atoms, 72 k-points, bands at 1 k-point): 89 s on 32 vCPUs (AMD EPYC).", "Together these used 52 vCPU-minutes."]}}